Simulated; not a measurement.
{"formula": "NiRhBi6", "space_group": "C2/m", "property": "electric field gradients and quadrupole couplings", "method": {"name": "r²SCAN+rVV10", "program": "our DFT code", "known_error": "In our tests on 74 crystals, 83 quadrupole couplings of various elements lay typically 10% from the measured ones, and within 25% four times in five, though small ones can be far off."}, "notes": ["The gradients are for atoms at rest. Vzz is the tensor's principal value of largest size. A coupling is the size of eQVzz/h, for the isotope's tabulated quadrupole moment Q (Stone, IAEA, INDC(NDS)-0833, 2021, and for Bi arXiv:2503.19488). A site's number counts its element's sites in the structure's order. The gradients are calculated with harder PAW data than usual, which can change the gradients at elements other than Bi by about a tenth.", "Spin–orbit coupling is left out, which can move the gradients at and beside Bi. In our tests it moved some heavy elements' by next to nothing, and Bi's in Bi₂Se₃ by over half.", "The gradient at Ni is less sure than the known error says. In our repeats of gradients over 0.3 × 10²¹ V/m² that passed our other checks, our DFT code's and VASP's sizes differed by over a quarter at 17 of 48 sites of Ni and 12 of 44 of Ir, against 4% of all others."], "caution": "Some of these results are doubtful; see the notes after them.", "values": {"sites": {"Ni": {"Vzz_1e21_V_per_m2": -1.02, "asymmetry": 0.59, "isotope": "61Ni", "quadrupole_coupling_size_MHz": 3.99, "highest_NQR_line_MHz": 2.11}, "Rh": {"Vzz_1e21_V_per_m2": -1.21, "asymmetry": 0.53}, "Bi1": {"Vzz_1e21_V_per_m2": -37.1, "asymmetry": 0.84, "Vzz_axis": "along b", "isotope": "209Bi", "quadrupole_coupling_size_MHz": 379, "highest_NQR_line_MHz": 59.4}, "Bi2": {"Vzz_1e21_V_per_m2": -19.5, "asymmetry": 0.33, "Vzz_axis": "along b", "isotope": "209Bi", "quadrupole_coupling_size_MHz": 199, "highest_NQR_line_MHz": 32.8}, "Bi3": {"Vzz_1e21_V_per_m2": -31.1, "asymmetry": 0.56, "Vzz_axis": "at 35° to its shortest bond (to Ni)", "isotope": "209Bi", "quadrupole_coupling_size_MHz": 317, "highest_NQR_line_MHz": 51.5}, "Bi4": {"Vzz_1e21_V_per_m2": -30.9, "asymmetry": 0.55, "Vzz_axis": "at 35° to its shortest bond (to Ni)", "isotope": "209Bi", "quadrupole_coupling_size_MHz": 315, "highest_NQR_line_MHz": 51.2}}}, "structure": {"cell": {"a": 13.552, "b": 9.611, "c": 9.589, "beta": 134.92}, "sites": [["Ni", "4e", 0.25, 0.25, 0], ["Rh", "4f", 0.25, 0.25, 0.5], ["Bi", "4i", 0.1562, 0, 0.3191], ["Bi", "4i", 0.1626, 0, 0.9935], ["Bi", "8j", 0.0037, 0.3336, 0.6635], ["Bi", "8j", 0.1662, 0.3404, 0.1626]], "relaxed_in": "r²SCAN+rVV10", "starting_structure": "a calculated one from the Alexandria database"}, "ground_state": {"method": "r²SCAN+rVV10", "program": "our DFT code", "energy_above_hull_meV_per_atom": 18, "magnetic_order": "none"}, "notes_on_the_results": {"notes": ["By Löwdin's projections, Bi1's p orbital along the axis of Vzz holds 1.13 electrons, and the two across it 1.01 each on average; Bi3's p orbital along the axis of Vzz holds 1.13 electrons, and the two across it 1.02 each on average; Bi4's p orbital along the axis of Vzz holds 1.13 electrons, and the two across it 1.02 each on average. These counts move charge from anions to cations, so they compare only between sites with like neighbours, and to about 0.03 electron. In our tests an imbalance of under 0.2 electron followed the gradient poorly.", "At Ni and Rh, a coarser mesh of k-points may change the gradient by up to a quarter, or by 0.04 × 10²¹ V/m² where it is small.", "Where the asymmetry is near 1, Vzz's sign and axis say little."]}, "run_times": {"this_property": ["Our DFT code, r²SCAN+rVV10 single point with electric field gradients, 2 runs (16 atoms, 800 eV cutoff): 2.1 min (200 k-points) and 2.9 min (500 k-points) on 16 vCPUs (Intel Xeon).", "Our DFT code, r²SCAN+rVV10 single point (16 atoms, 200 k-points): 60 s on 16 vCPUs (Intel Xeon).", "Together these used 95 vCPU-minutes."]}}